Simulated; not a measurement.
{"formula": "CsRb3Mg2Sn2", "space_group": "Pm", "property": "electric field gradients and quadrupole couplings", "method": {"name": "r²SCAN", "program": "dft", "known_error": "In our tests on 74 crystals, 83 quadrupole couplings of various elements lay typically 10% from the measured ones, and within 25% four times in five, though small ones can be far off."}, "notes": ["The gradients are for atoms at rest. Vzz is the tensor's principal value of largest size. A coupling is the size of eQVzz/h, for the isotope's tabulated quadrupole moment Q (Stone, IAEA, INDC(NDS)-0833, 2021). A site's number counts its element's sites in the structure's order.", "Spin–orbit coupling is left out, which can move the gradients at and beside Sn. In our tests it moved some heavy elements' by next to nothing, and Bi's in Bi₂Se₃ by over half."], "caution": "The crystal's structure or ground state is in some doubt; see the notes after the results.", "values": {"sites": {"Cs": {"Vzz_1e21_V_per_m2": -4.76, "asymmetry": 0.13, "isotope": "133Cs", "quadrupole_coupling_size_MHz": 0.395, "highest_NQR_line_MHz": 0.084}, "Rb1": {"Vzz_1e21_V_per_m2": -2.29, "asymmetry": 0.49, "isotope": "87Rb", "quadrupole_coupling_size_MHz": 7.4, "highest_NQR_line_MHz": 3.84}, "Rb2": {"Vzz_1e21_V_per_m2": -2.5, "asymmetry": 0.16, "isotope": "87Rb", "quadrupole_coupling_size_MHz": 8.07, "highest_NQR_line_MHz": 4.05}, "Rb3": {"Vzz_1e21_V_per_m2": -2.34, "asymmetry": 0.46, "isotope": "87Rb", "quadrupole_coupling_size_MHz": 7.57, "highest_NQR_line_MHz": 3.91}, "Mg": {"Vzz_1e21_V_per_m2": -4.04, "asymmetry": 0.11, "Vzz_axis": "towards a neighbouring Sn", "isotope": "25Mg", "quadrupole_coupling_size_MHz": 19.4, "highest_NQR_line_MHz": 5.82}, "Sn1": {"Vzz_1e21_V_per_m2": 3.64, "asymmetry": 0.45}, "Sn2": {"Vzz_1e21_V_per_m2": -4.02, "asymmetry": 0.53}}}, "structure": {"cell": {"a": 7.29, "b": 6.745, "c": 7.497, "beta": 104.75}, "sites": [["Cs", "1a", 0, 0, 0], ["Rb", "1a", 0.3424, 0, 0.6679], ["Rb", "1b", 0.0772, 0.5, 0.3886], ["Rb", "1b", 0.7355, 0.5, 0.7228], ["Mg", "2c", 0.5417, 0.2501, 0.1968], ["Sn", "1a", 0.7783, 0, 0.4499], ["Sn", "1b", 0.3011, 0.5, 0.9465]], "relaxed_in": "r²SCAN", "starting_structure": "a calculated one from the Open Quantum Materials Database"}, "ground_state": {"method": "r²SCAN", "program": "dft", "energy_above_hull_meV_per_atom": 3, "magnetic_order": "none"}, "notes_on_the_results": {"notes": ["Among the atoms of Mg, Vzz lies along 2 different directions.", "The remaining notes are on the crystal's structure and ground state.", "In r²SCAN, a gap as narrow as this crystal's is often half the real one, or less."]}, "run_times": {"this_property": ["r²SCAN single point with electric field gradients (8 atoms, 120 k-points): 40 s on 4 vCPUs (Intel Xeon)."]}}